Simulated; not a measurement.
{"formula": "C12H16Br2MnN8", "space_group": "C2/c", "property": "effective masses", "method": {"name": "r²SCAN+rVV10 without spin–orbit coupling or phonons, as the bare bands' conductivity masses, averaged over each edge's carriers at 300 K", "program": "The DFT code and BoltzTraP2 26.3.1"}, "notes": ["A carrier's mass is the harmonic mean over directions.", "The distance to the next band is the least at one k-point, among the states within 0.1 eV of the edge.", "A density-of-states mass is that of one band with both spins which would hold as many carriers.", "The moments are held in their order, which a real crystal may have lost at 300 K. Another order, even of nearly the same energy, can halve or double a heavy mass.", "Values are capped at 50 mₑ. A heavier mass is only rough, and the interpolation's noise can make it far too light.", "Coordinates of k are in the reciprocal axes of the conventional cell.", "The remaining notes are on the crystal's structure and ground state.", "Without a U, the gap in r²SCAN+rVV10 of a compound with moments on an open d shell can be several times too narrow.", "r²SCAN+rVV10 can choose the wrong magnetic order, or give one to a crystal that really has none."], "caution": "Some of these results are doubtful; see the notes after them.", "values": {"electron_mass_mₑ": 4.8, "electron_masses_by_direction_mₑ": {"at 7° from [101]": 2.4, "along b": 6.8, "at 6° from [10−1]": 19}, "electron_density_of_states_mass_mₑ": 3.1, "effective_density_of_conduction_states_at_300_K_per_cm3": 1.4e+20, "conduction_bottom_at": "zone-boundary point k = (1, 0, −1)", "distance_to_the_next_conduction_band_of_its_spin_eV": 0.0, "distance_to_the_conduction_bottom_of_the_other_spin_eV": 0.64, "hole_mass_mₑ": "over 50", "hole_masses_by_direction_mₑ": {"at 7° from the normal to the bc plane": "over 50", "along b": "over 50", "at 7° from c": "over 50"}, "hole_density_of_states_mass_mₑ": 15, "effective_density_of_valence_states_at_300_K_per_cm3": 1.5e+21, "valence_top_at": "zone-boundary point k = (1, 0, −1)", "distance_to_the_next_valence_band_of_its_spin_eV": 0.0, "distance_to_the_valence_top_of_the_other_spin_eV": 1.6}, "structure": {"cell": {"a": 14.191, "b": 9.292, "c": 14.403, "beta": 119.65}, "sites": [["Mn", "4a", 0, 0, 0], ["C", "8f", 0.0463, 0.323, 0.4392], ["C", "8f", 0.0981, 0.3911, 0.3901], ["C", "8f", 0.1463, 0.2808, 0.364], ["C", "8f", 0.178, 0.445, 0.7082], ["C", "8f", 0.2289, 0.46, 0.1733], ["C", "8f", 0.2462, 0.081, 0.1845], ["N", "8f", 0.0613, 0.1807, 0.4433], ["N", "8f", 0.1222, 0.1581, 0.397], ["N", "8f", 0.1549, 0.0074, 0.1552], ["N", "8f", 0.1718, 0.0654, 0.7428], ["H", "8f", -0.0017, 0.3676, 0.4713], ["H", "8f", 0.0989, 0.5045, 0.3746], ["H", "8f", 0.0976, 0.4005, 0.6632], ["H", "8f", 0.1108, 0.1272, 0.7392], ["H", "8f", 0.1425, 0.0551, 0.3914], ["H", "8f", 0.1948, 0.2801, 0.3254], ["H", "8f", 0.2029, 0.4087, 0.097], ["H", "8f", 0.2471, 0.3527, 0.8735], ["Br", "8f", 0.081, 0.1902, 0.9128]], "relaxed_in": "r²SCAN+rVV10", "starting_structure": "a measured one from the Crystallography Open Database"}, "ground_state": {"method": "r²SCAN+rVV10", "program": "dft", "energy_above_hull_meV_per_atom": 218, "magnetic_order": "ferromagnetic", "kind_of_order_is_decided_in_this_method": false}, "notes_on_the_results": {"notes": ["Holes, whose edge lies at the zone-boundary point k = (1, 0, −1): 450 mₑ at 7° from the normal to the bc plane, 580 along b and 800 at 7° from c, with a harmonic mean of 580. Their density-of-states mass, that of one band with both spins which would hold as many carriers as all their valleys do, is 15.1 mₑ. At the edge's own wavevector, the next band of its spin lies 0.01 eV lower. Among the states within 0.1 eV of the edge, that vertical distance falls to zero. The other spin's edge lies about 1.60 eV lower.", "The gap of these bands, 2.65 eV, is well under HSE06's, 4.50, so their edges may be other states than the real ones, or have other shapes.", "The remaining notes are on the crystal's structure and ground state.", "Its volume ends 6% smaller than in the measured structure from which it began. The calculation leaves out thermal and zero-point expansion.", "The magnetic order is undecided, since the lowest states are too close to rank with confidence. The spins lie 7.2 Å or more apart and hardly couple, so they would be paramagnetic at all but the lowest temperatures.", "The gap depends on the order: in r²SCAN+rVV10 and on the same k-points, another state, with opposed spins and no net moment, has a gap that is 0.08 eV wider."], "on_the_method": {"known_error": "We have no test on magnets or on crystals of molecules or on bands as narrow as its electrons' and holes', whose masses depend strongly on the functional, and whose real carriers often hop as small polarons."}}, "run_times": {"this_property": ["r²SCAN+rVV10 single point with band energies, 6 runs (78 atoms, 63 k-points, spin-polarised): from 72 s (bands at 21 k-points) to 6.1 min (bands at 320 k-points) on 16 vCPUs (Intel Xeon), summing to 22 min.", "BoltzTraP2, band interpolation and Boltzmann transport (78 atoms, 6 bands, 448 irreducible k-points): 7 s on 4 vCPUs (Intel Xeon).", "Together these used 6.0 vCPU-hours."]}}